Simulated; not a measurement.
{"material": "amorphous Si₈₃Zr₁₇ oxynitride with 16% N", "nominal_atomic_percent": {"N": 10.39, "O": 54.55, "Si": 29.1, "Zr": 5.96}, "how_its_cells_were_made": "The learned potential PET-MAD-S 1.6 cooled 6 melts of about 98 atoms (starting temperature 4000 to 4500 K) at 88 to 99 K/ps, with its pressure corrected to DFT's, to 45% of their starting temperature, and then to 300 K in a few ps. VASP, in r²SCAN+rVV10 without spin, then relaxed each glass's atoms and volume at 0 K. Springs kept the hot anions from pairing. So fast a quench leaves more disorder than a real glass has, and the composition may really crystallise or unmix.", "cell": "Number 5 of 6. One cell's values scatter about the glass's.", "atoms_in_the_cell": {"N": 10, "O": 53, "Si": 28, "Zr": 6}, "structure": {"method": "A learned potential's quench, last relaxed in r²SCAN+rVV10 by our DFT code.", "cubic_cell_side_angstrom": 11.166, "positions_angstrom": {"N": [[4.62, 4.41, 3.6], [0.89, 3.02, 8.69], [0.64, 2.07, 2.09], [8.48, 5.12, 11.07], [10.24, 2.6, 10.79], [1.82, 5.55, 7.96], [2.3, 4.33, 2.22], [10.49, 5.18, 9.58], [9.57, 10.97, 6.18], [9.27, 4.72, 4.23]], "O": [[3.89, 7.23, 7.19], [9.76, 9.2, 2.18], [6.06, 7.53, 8.6], [6.15, 6.5, 11.12], [0.9, 0.65, 10.27], [2.95, 6.51, 3.67], [0.01, 9.36, 9.58], [0.88, 9.96, 5.8], [10.04, 8.65, 4.73], [5.59, 1.76, 1.82], [5.92, 8.54, 6.06], [1.21, 6.95, 5.68], [3.98, 2.92, 9.46], [10.25, 1.04, 8.52], [6.84, 3.76, 4.23], [10.04, 0.26, 3.48], [10.34, 8.53, 7.26], [10.89, 5.06, 6.36], [2.18, 4.6, 5.15], [4.02, 6.23, 9.58], [3.79, 1.84, 7.03], [5.64, 0.93, 5.03], [8.51, 1.96, 4.81], [9.21, 3.23, 2.03], [6.0, 2.86, 7.82], [8.75, 10.06, 8.61], [6.97, 5.23, 2.09], [11.11, 4.57, 1.28], [1.61, 6.79, 1.15], [8.12, 3.76, 6.54], [3.15, 2.12, 3.4], [1.68, 8.72, 3.64], [4.86, 0.2, 10.16], [6.2, 6.56, 4.27], [4.23, 4.6, 7.41], [8.29, 3.34, 9.06], [7.51, 8.97, 4.08], [8.14, 7.07, 5.95], [4.71, 9.73, 8.01], [1.55, 0.02, 3.49], [3.02, 2.11, 0.74], [8.82, 7.01, 3.25], [9.17, 7.61, 9.51], [6.01, 3.78, 11.15], [1.79, 4.8, 10.62], [2.61, 9.96, 9.56], [3.36, 10.28, 5.23], [0.17, 6.67, 3.38], [1.22, 9.69, 0.65], [7.8, 1.21, 7.59], [0.03, 1.77, 4.88], [4.73, 8.68, 10.46], [10.13, 6.98, 0.69]], "Si": [[9.09, 0.26, 7.78], [9.86, 8.88, 8.79], [9.62, 6.36, 10.44], [8.97, 8.61, 3.42], [1.92, 10.07, 4.57], [9.75, 0.97, 4.94], [0.96, 4.57, 9.19], [9.39, 3.92, 10.07], [0.1, 1.86, 9.52], [2.31, 2.61, 2.09], [5.25, 7.21, 10.0], [6.11, 5.12, 3.55], [0.33, 1.06, 3.41], [1.3, 5.37, 6.33], [10.5, 9.55, 6.01], [3.48, 5.88, 8.09], [7.58, 2.82, 7.73], [4.22, 10.0, 9.66], [6.97, 7.75, 5.07], [3.02, 4.88, 3.7], [4.4, 3.08, 7.95], [1.55, 7.15, 4.1], [1.51, 5.2, 0.99], [6.8, 5.07, 0.41], [8.32, 3.57, 4.94], [5.16, 8.2, 7.43], [1.19, 10.25, 10.31], [10.58, 2.92, 1.25]], "Zr": [[4.56, 0.19, 6.36], [9.9, 6.37, 5.23], [9.33, 5.28, 2.23], [5.14, 2.29, 3.57], [4.79, 2.07, 11.09], [0.32, 8.25, 1.61]]}}, "density": {"method": "The volume that VASP's r²SCAN+rVV10 gave after the learned potential's quench.", "known_error": "It was 4% from the measured density (root mean square) in 45 oxide glasses and dense films.", "g_per_cm3": 2.77}, "thermal_conductivity": {"method": "Calculated by the harmonic theory of Allen and Feldman, in r²SCAN+rVV10 without spin, by our plane-wave PAW DFT code. That relaxed the cell's atoms again at its volume, to 0.003 eV/Å, and found its force constants by perturbation theory, at 500 eV and Γ. They were interpolated to 4×4×4 wavevectors, with the long-ranged forces of the Born charges. A mode's diffusivity sums its couplings to the others by the heat flux, and we gave that sum's delta function a Gaussian's standard deviation of 1.5 meV, which is four spacings of the lower half of the modes. The modes have Bose–Einstein statistics, and the structure is frozen at every temperature. Anharmonicity, the long free paths of sound waves, any electrons' heat and a film's interfaces are left out.", "known_error": "It usually reads low, and it failed its check on films. For about 55 bulk oxide glasses at room temperature, it gave a median 0.8 of the measured value, and 0.65 to 1.1 for eight in ten. About a quarter of those were measured as diffusivities, which we multiplied by our own heat capacities. For 19 oxide and nitride films the median was 0.8 too, but that range was 0.5 to 1.6, and it predicted the changes between one laboratory's films no better than assuming none. In–Zn and In–Ga–Zn oxides read 0.45 to 0.75, and no oxide of Hf or Zr could be checked. Other temperatures are nearly unchecked, and the cold values can be much lower still, as Si₃N₄'s was at 100 K.", "at_300_k_w_per_m_k": 0.744, "along_x_y_and_z_at_300_k_w_per_m_k": [0.645, 0.837, 0.749], "by_temperature_w_per_m_k": {"100 K": 0.355, "150 K": 0.5, "200 K": 0.606, "250 K": 0.684, "300 K": 0.744, "400 K": 0.827, "500 K": 0.88, "600 K": 0.914}}, "dielectric_response": {"method": "Perturbation theory in r²SCAN+rVV10 by our DFT code, on a shifted 2×2×2 mesh, with the ions' part from the harmonic modes at Γ. One soft mode can dominate that part in a cell.", "known_error": "These weren't themselves checked against measurements. In 356 oxide cells both constants were a median 2% above those of a method in VASP, whose static constant erred by about 25% against measured oxides. That one was 1.6 to 1.8 times too high for five of nine films with much La or Zr, and only 0.4 to 0.6 of the four highest measured constants, those of Nb₂O₅, SrTa₂O₆, LaLuO₃ and a bismuth borate.", "electronic_dielectric_constant": 2.68, "static_dielectric_constant": 5.81, "mean_born_charges_e": {"N": -2.1, "O": -1.79, "Si": 3.24, "Zr": 4.24}}, "run_times": ["r²SCAN+rVV10 relaxation, perturbation theory with a field and Allen–Feldman sums in our DFT code (97 atoms): 418 s on 16 vCPUs (AMD EPYC)."]}